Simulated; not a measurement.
{"formula": "K3O(NO2)", "space_group": "I4cm", "property": "piezoelectric response", "method": {"name": "r²SCAN, from the Berry phases and stresses of strained cells, the Born charges and the vibrations at Γ, at 0 K", "program": "dft", "known_error": "In our tests of r²SCAN on three crystals like wurtzite, d₃₃ was 2 to 20% from the measured one, and a soft crystal's coefficients, or those whose electrons' and atoms' parts largely cancel, can be much further off."}, "notes": ["The coefficients are the independent ones of one domain, in Voigt's notation, with x along a and y in the plane of a and b. e is for a held strain, and d for a free crystal. Both change sign in the inverted crystal."], "caution": "The crystal's structure or ground state is in some doubt; see the notes after the results.", "structure": {"cell": {"a": 7.157, "c": 10.37}, "sites": [["K", "4a", 0, 0, 0], ["K", "8c", 0.1868, 0.6868, 0.2603], ["N", "4b", 0.5, 0, 0.0314], ["O", "4a", 0, 0, 0.2462], ["O", "8c", 0.1054, 0.6054, 0.9657]], "relaxed_in": "r²SCAN", "starting_structure": "a measured one from the Crystallography Open Database"}, "values": {"largest_longitudinal_e_C_per_m2": 0.24, "largest_longitudinal_d_pC_per_N": 5.8, "largest_shear_d_pC_per_N": 6.7, "size_of_hydrostatic_d_pC_per_N": 0.9, "largest_longitudinal_g_mV_m_per_N": 65.6, "largest_thickness_coupling_k2_percent": 1.2, "largest_shear_thickness_coupling_k2_percent": 0.9, "largest_clamped_film_e31f_C_per_m2": 0.17, "largest_harvesting_figure_GPa": 0.34, "e_C_per_m2": {"e15": 0.03, "e31": -0.12, "e33": 0.24}, "d_pC_per_N": {"d15": 2.8, "d31": -3.4, "d33": 5.8}, "elastic_constants_GPa": {"C11": 36.5, "C12": 20.9, "C13": 13.1, "C33": 56.2, "C44": 11.9, "C66": 15.4}}, "ground_state": {"method": "r²SCAN", "program": "dft", "energy_above_hull_meV_per_atom": 22, "magnetic_order": "none"}, "notes_on_the_results": {"notes": ["The longitudinal e is largest in size along c, at +0.24 C/m². Of that, +0.11 comes from the electrons with the atoms held, and +0.13 from the atoms' shifts, to which the vibration at 269 cm⁻¹ (71% O and 29% K, by kinetic energy) gives +0.11.", "A plate's most nearly longitudinal thickness vibration has a coupling k² of up to 1.2%, with the plate's normal along c. Along it, the static permittivity with the cell held is 9.8, and the stiffness against stretching is 56 GPa. A shear thickness vibration's k² is up to 0.9%, with the normal along (x, y, z) = (0.67, 0.00, 0.75). Its motion is along (x, y, z) = (0.86, 0.00, −0.50), with an e of 0.11 C/m² in size and a stiffness at zero field of 15.5 GPa. The static permittivity along that normal is 10.4.", "In a film that its substrate holds in the plane, the transverse coefficient e₃₁,f, which is the charge on its faces for a stretch in the plane, is up to 0.17 C/m² in size, with the film's normal along c. With that normal, e₃₁,f is −0.17 C/m² for any stretch in the plane. Of the −0.17, −0.12 comes from the electrons with the atoms held, and −0.05 from the atoms' shifts, to which the vibration at 269 cm⁻¹ (71% O and 29% K, by kinetic energy) gives −0.10. The harvesting figure e₃₁,f²/ε is up to 0.34 GPa, with the normal along c, where the film's relative permittivity is 9.9.", "In size, the largest longitudinal d is 5.8 pC/N, along c. The largest voltage coefficient g of a plate with electrodes on its faces, which is d over the free crystal's permittivity, both along its normal, is 65.6 mV m/N, along c. The largest shear coefficient of any cut is 6.7 pC/N in size, with the field along any direction 39° from c, and the shear in a plane that contains the field. The hydrostatic coefficient, which is the polarisation that an equal pressure on all sides gives, is 0.9 pC/N in size. For a field along the polar axis, in whichever sense gives the larger result, the least of the three principal strain coefficients is −3.4 pC/N.", "The remaining notes are on the crystal's structure and ground state.", "In r²SCAN, a gap as narrow as this crystal's is often half the real one, or less."]}, "run_times": {"this_property": ["r²SCAN DFPT Γ-point phonons, permittivity and Born charges with their ground state (14 atoms, 144 k-points, further k-points of its own for the field's response): 1.8 min on 16 vCPUs (Intel Xeon).", "r²SCAN single point with Berry-phase polarisation (14 atoms, 7×7×7 k-mesh): 44 s on 4 vCPUs (Intel Xeon).", "r²SCAN single point with Berry-phase polarisation, 4 runs (14 atoms, 7×7×7 k-mesh): 8 to 37 s each on 16 vCPUs, summing to 73 s.", "Together these used 52 vCPU-minutes."]}}